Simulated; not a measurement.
{"formula": "YRh2Ge2", "space_group": "I4/mmm", "property": "electron–phonon coupling and superconductivity", "method": {"name": "Harmonic phonons and their coupling to the electrons by linear response in r²SCAN, without spin–orbit coupling, and then the isotropic Eliashberg equations, with an assumed μ* of 0.13, the conventional value (arXiv:cond-mat/9604124), which we take at the phonons' root mean square energy", "program": "dft", "known_error": "In our tests on 39 superconductors it gave 0.3 to 5.5 times the measured transition temperature, and typically 1.3 times, on 20 its λ was typically 1.5 times the value inferred from experiment, and a few metals that hardly superconduct, or don't, got transitions of up to 12 K."}, "notes": ["The mesh of phonons stands for a supercell 12 Å wide. The electrons' smearing of 0.4 eV, with which the phonons were calculated, can hide a weak charge-density wave. For the sums over the Fermi surface, the phonons and their coupling were interpolated onto a much denser mesh.", "Our own script gets the gap at 0 K, which is Δ and not 2Δ, from the isotropic transition by Mitrović's fit, the coherence length from that gap, and the penetration depth from λ and the plasma energy, as means over directions for a crystal without defects."], "caution": "Some of these results are doubtful; see the notes after them.", "values": {"electron_phonon_coupling_lambda": 0.42, "lambda_by_the_element_that_moves": {"Y": 0.1, "Rh": 0.17, "Ge": 0.15}, "three_lowest_branches_share_of_lambda_percent": 27, "most_strongly_coupled_share_of_the_zone_that_gives_half_of_lambda_percent": 32, "superconducting_temperature_K": 0.42, "superconducting_temperature_at_other_mu_star_K": {"0.10": 0.94, "0.16": 0.15}, "superconducting_temperature_anisotropic_K": 0.71, "superconducting_temperature_by_mcmillans_formula_K": 0.49, "superconducting_temperature_by_allen_and_dynes_formula_K": 0.5, "superconducting_gap_meV": 0.065, "london_penetration_depth_nm": 57, "coherence_length_nm": 1000, "sommerfeld_coefficient_with_phonon_enhancement_mJ_per_K2_per_mol_of_formula_units": 9.4, "states_of_both_spins_at_fermi_level_per_eV_per_atom": 0.56, "plasma_energy_eV": 4.1, "root_mean_square_fermi_speed_1e6_m_per_s": 0.45, "coupling_weighted_logarithmic_mean_phonon_energy_meV": 17, "coupling_weighted_root_mean_square_phonon_energy_meV": 20, "lambda_times_mean_square_phonon_energy_meV2": 170, "phonon_energy_below_which_half_of_lambda_lies_meV": 16, "highest_phonon_energy_meV": 35}, "structure": {"cell": {"a": 4.109, "c": 10.304}, "sites": [["Y", "2a", 0, 0, 0], ["Rh", "4d", 0, 0.5, 0.25], ["Ge", "4e", 0, 0, 0.3779]], "relaxed_in": "r²SCAN", "starting_structure": "a measured one from the Crystallography Open Database"}, "ground_state": {"method": "r²SCAN", "program": "dft", "energy_above_hull_meV_per_atom": 0, "magnetic_order": "none"}, "notes_on_the_results": {"notes": ["The density of states is averaged over much less than 0.1 eV, and a mean over that range differs from it.", "The anisotropic transition temperature is from equations that let the gap vary over the Fermi surface, and follow the density of states away from the Fermi level. At a quarter of that temperature, the middle 90% of the states at the Fermi level have gaps of 0.016 to 0.131 meV, a spread of 119% of their mean. With a transition under 1 K, that spread is unsure, and isn't among the values.", "With an eighth of the points on the mesh for the Fermi surface, λ comes out 1% lower, and the transition within 0.1 K. The density of states on the mesh for the Fermi surface is 5% above the converged one, so λ is probably about as much too high. The figure that is given for the states at the Fermi level is the converged one, and not the mesh's. The phonons' own mesh wasn't refined. At q = (0.5, 0, 0.5) in the reciprocal axes of the cell that is given, where a distortion would double the primitive cell, the phonons are merely interpolated, so an instability there could be missed.", "A run warned that the anisotropic equations gave gaps of both signs. An assumed μ* can then stand for too little repulsion, so their transition temperature may be too high."]}, "run_times": {"this_property": ["r²SCAN single point, 2 runs (5 atoms): 5 s (128 k-points) and 8 s (972 k-points) on 4 vCPUs (AMD EPYC).", "r²SCAN relaxation (5 atoms, 512 k-points, 4 steps): 9 s on 4 vCPUs (AMD EPYC).", "r²SCAN DFPT electron–phonon coupling with its ground state, Boltzmann resistivity and Eliashberg equations (5 atoms, 432 k-points, 16-point q-mesh, 8,192-point fine k- and q-mesh): 54 min on 16 vCPUs (Intel Xeon).", "Together these used 14 vCPU-hours."]}}